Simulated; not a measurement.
{"what": "The passage of one Au atom through monolayer 1T-PtS₂ with no defect.", "series": ["Metals through monolayer 1T-PtS₂ with no defect (the metal changes)", "Au through openings in monolayer 1T-PtS₂ (the opening changes)", "Au through sheets with no defect (the sheet changes)"], "method": "Plane-wave PAW DFT in our DFT code, with a smooth cutoff about 570 eV, Gaussian smearing of 0.01 eV, a dipole correction and a search for lower electronic states at each minimum and top. Structures, and every value that names no other method, are from r²SCAN+rVV10 on Γ alone, at its own lattice constant. The values of HSE06+rVV10, rev-vdW-DF2, RPBE are single points at those structures, and not their own minima or saddles. HSE06's rVV10 has our DFT code's own fitted damping. RPBE has no dispersion. Each value under energies includes the change that r²SCAN+rVV10 gave on a Γ-centred 3×3 k-mesh. The periodic cell is neutral, with one guest, and the sheet free-standing, with no substrate, metal film or field. Energies are static, with no zero-point or thermal terms, and with collinear spin and no spin–orbit coupling.", "search": "The learned potential PET-MAD-S 1.6 proposed the structures: it dropped the atom on up to ten spots of each face (or of one, where they're alike) and put it at 16 random places in the sheet, all within 2.4 Å of the cell's middle, and relaxed 4 ways through, of which 2 had their minima relaxed in DFT. The minima and tops given here were then relaxed in r²SCAN+rVV10, with every atom free and the cell fixed, the tops by a climbing elastic band. The atom was also dropped on any of the usual sites that those lacked in r²SCAN+rVV10 itself. The path is the lowest over all those hops, which may be joined through copies by symmetry. Hops that looked far lower than the highest weren't climbed. No path was tried on which the atom stays behind in place of one of the sheet's, so a lower route may exist.", "lab_check": "The barriers are unchecked, as we found no measured one for a metal's passage through a known opening. Against related measurements, mostly on supported sheets or bulk crystals, r²SCAN+rVV10 missed two of our marks. Taking a top under the free atom's energy plus 0.3 eV as passable, it gave 4 of 5 reported outcomes (3 of them inferred with DFT's help), but not the only one that was blocked, Au at bilayer silica. For K on graphene it gave a binding 46% (0.46 eV) stronger, and a height just over 7% lower, than those on graphite, against marks of 25% and 7%. It met our marks on 6 bond lengths in graphene's holes (1.2% off on average; 4 are EXAFS fits of N-doped carbon powders) and on adatoms' sites and magnetism (5 of 6 right, but not Co's site).", "known_errors": "The search can miss a lower path or minimum. A second one, with other random starts and twice the effort, moved 5 of 58 random cases' barriers by over 0.1 eV: one down by 0.4 eV (53%), and four up by 8 to 14%. Another learned potential led DFT to a barrier over 0.1 eV lower in 2 of 27 (by 4 to 5%), and to such a deeper minimum in 1 of 28 (by 7% of its binding). Cells about twice as large moved 10 barriers by 0.05 eV on average (1.5% of their mean, but 45% of the smallest), and their binding energies by up to 7%, though the cases that depend most on the k-mesh weren't among them. In 4 cases VASP, on the same structures, differed by up to 0.02 eV in the barrier (at most 8%) and up to 0.13 eV in the binding energy (29% of that one).", "definitions": "A minimum counts if the guest has pulled none of the sheet's atoms from its place, or else only where no other was found. A landing is the lowest such one that an atom dropped from that side relaxed into, which can lie within the sheet, or at which the proposed paths stopped at over 1.8 Å from the middle on that side, if the way from there has the same top. A barrier is the path's top over that landing, so it leaves out the energy to get away again afterwards. The binding energy is the free atom's and the empty sheet's, less that of the deepest minimum that counts, which needn't lie on the path. A height is over the sheet's middle plane, as that lies about the atom. The solid metal is fcc Au.", "empty_sheet": {"cell": "Pt16S32", "unstrained_lattice_constant_A": 3.524, "faces_are_alike": true, "widest_straight_channel_radius_to_the_nuclei_A": 1.16, "cell_moment_muB": {"r²SCAN+rVV10": 0.0, "HSE06+rVV10": 0.0, "rev-vdW-DF2": 0.0, "RPBE": 0.0}, "highest_filled_and_lowest_empty_level_from_the_upper_vacuum_eV": {"r²SCAN+rVV10": [-6.82, -4.58], "HSE06+rVV10": [-7.11, -4.36]}}, "free_atom_moment_muB": {"r²SCAN+rVV10": 1.0, "HSE06+rVV10": 1.0, "rev-vdW-DF2": 1.0, "RPBE": 1.0}, "energies": {"barrier_from_above_eV": {"r²SCAN+rVV10": 2.56, "HSE06+rVV10": 2.96, "rev-vdW-DF2": 2.41, "RPBE": 2.45}, "binding_energy_eV": {"r²SCAN+rVV10": 1.39, "HSE06+rVV10": 1.15, "rev-vdW-DF2": 1.24, "RPBE": 0.51}, "top_over_the_free_atom_eV": {"r²SCAN+rVV10": 1.17, "HSE06+rVV10": 1.81, "rev-vdW-DF2": 1.17, "RPBE": 1.94}, "deepest_minimum_over_the_solid_metal_eV": {"r²SCAN+rVV10": 2.42}, "top_over_the_solid_metal_eV": {"r²SCAN+rVV10": 4.99}}, "agreement": {"barrier_from_above": "The 4 functionals span 0.55 eV (21% of r²SCAN+rVV10's value), and agree on the sign.", "binding_energy": "The 4 functionals span 0.88 eV (63% of r²SCAN+rVV10's value), and agree on the sign.", "top_over_the_free_atom": "The 4 functionals span 0.77 eV (66% of r²SCAN+rVV10's value), and agree on the sign."}, "rates": {"about": "log₁₀ of the passages a second of an atom at the upper landing, by Arrhenius's law with an assumed, and not calculated, attempt frequency of 10¹³ per second. It leaves out getting away on the far side, and the atom's leaving by easier ways.", "at_100_C": {"r²SCAN+rVV10": -21.6, "HSE06+rVV10": -27.0, "rev-vdW-DF2": -19.5, "RPBE": -20.1, "spread_in_decades": 7.4}, "at_400_C": {"r²SCAN+rVV10": -6.2, "HSE06+rVV10": -9.2, "rev-vdW-DF2": -5.0, "RPBE": -5.3, "spread_in_decades": 4.1}}, "landing_from_above": {"height_A": 2.9, "nearest_neighbours_A": {"S": [2.58, 2.59, 2.59]}, "guest_hirshfeld_moment_muB": 0.23, "guest_bader_charge_e": 0.16, "largest_move_of_a_sheet_atom_A": 0.06, "cell_moment_muB": {"r²SCAN+rVV10": 1.0, "HSE06+rVV10": 1.0, "rev-vdW-DF2": 1.0, "RPBE": 1.0}, "about_the_moments": "On the finer k-mesh r²SCAN+rVV10 gives the cell 0.78 μB, so these moments, and the splitting of any levels, come partly from the coarser one.", "highest_filled_and_lowest_empty_level_from_the_upper_vacuum_eV": {"r²SCAN+rVV10": [-5.44, -5.12], "HSE06+rVV10": [-5.52, -4.88]}}, "top_of_the_path": {"height_A": 1.63, "nearest_neighbours_A": {"S": [2.28], "Pt": [2.55, 2.7, 2.83]}, "guest_hirshfeld_moment_muB": 0.06, "guest_bader_charge_e": 0.15, "sheet_bonds_opened": ["Pt–S from 2.39 to 3.74 Å", "Pt–S from 2.39 to 3.90 Å", "Pt–S from 2.39 to 4.71 Å"], "largest_move_of_a_sheet_atom_A": 2.2, "cell_moment_muB": {"r²SCAN+rVV10": 1.0, "HSE06+rVV10": 1.0, "rev-vdW-DF2": 1.0, "RPBE": 1.0}, "highest_filled_and_lowest_empty_level_from_the_upper_vacuum_eV": {"r²SCAN+rVV10": [-5.93, -5.61], "HSE06+rVV10": [-6.23, -5.41]}, "energy_of_bending_the_sheet_alone_eV": 5.46}, "path": {"about": "From above to below, in r²SCAN+rVV10, without the finer mesh. Energies count from the landing from above, and the images' include the smearing's entropy.", "steps": [{"minimum_eV": 0.0, "height_A": 2.9, "nearest_neighbours_A": {"S": [2.58, 2.59, 2.59]}}, {"hop": "not climbed, as it looked far lower than the highest"}, {"minimum_eV": 0.19, "height_A": 2.33, "nearest_neighbours_A": {"S": [2.25, 2.42], "Pt": [2.73]}}, {"hop": "climbed", "top_eV": 2.4, "images_height_A": [2.33, 1.85, 1.67, 1.65, 1.63, 1.75, 1.42, 0.6], "images_eV": [0.19, 0.84, 0.78, 1.18, 2.4, 2.16, 2.33, 2.05], "images_cell_moment_muB": [1.0, 1.0, 1.0, 1.0, 1.0, 1.0, 1.0, 1.0], "its_dips_relaxed": [{"minimum_eV": 0.18, "height_A": 1.65, "nearest_neighbours_A": {"S": [2.39], "Pt": [2.61, 2.63, 2.67]}}, {"minimum_eV": 2.15, "height_A": 1.76, "nearest_neighbours_A": {"S": [2.28], "Pt": [2.64, 2.65]}}]}, {"minimum_eV": 2.05, "height_A": 0.6, "nearest_neighbours_A": {"S": [2.33, 2.59, 2.59], "Pt": [2.54, 2.62, 2.63]}}, {"hop": "climbed", "top_eV": 2.36, "images_height_A": [0.6, -0.56, -0.9, -1.75, -2.03, -2.08, -2.43, -2.81, -2.9], "images_eV": [2.05, 2.2, 2.36, 1.8, 0.33, 0.21, 0.23, 0.25, 0.0], "images_cell_moment_muB": [1.0, 1.0, 1.0, 1.0, 1.0, 1.0, 1.0, 1.0, 1.0]}, {"minimum_eV": 0.0, "height_A": -2.9, "nearest_neighbours_A": {"S": [2.58, 2.59, 2.59]}}], "higher_paths_tops_eV": [3.43]}, "structures": {"about": "Cartesian positions in Å, from r²SCAN+rVV10, of the guest and of 24 of the sheet's atoms about its way.", "cell": [[14.094, 0.0, 0.0], [-7.047, 12.206, 0.0], [0.0, 0.0, 16.0]], "empty": ["Pt -0.88 1.53 0.00", "S 0.88 0.51 1.25", "S -0.88 -0.51 -1.25", "Pt -2.64 4.58 0.00", "S -0.88 3.56 1.25", "S -2.64 2.54 -1.25", "Pt 0.88 -1.53 0.00", "S 2.64 -2.54 1.25", "S 0.88 -3.56 -1.25", "Pt 2.64 1.53 0.00", "S 2.64 -0.51 -1.25", "Pt 0.88 4.58 0.00", "S 0.88 2.54 -1.25", "S -6.17 0.51 1.25", "Pt -6.17 -1.53 0.00", "S -4.40 -2.54 1.25", "Pt -4.40 1.53 0.00", "S -2.64 0.51 1.25", "S -4.40 -0.51 -1.25", "S -4.40 3.56 1.25", "Pt -0.88 -4.58 0.00", "Pt -2.64 -1.53 0.00", "S -0.88 -2.54 1.25", "S -2.64 -3.56 -1.25"], "landing_from_above": ["Au 0.88 2.53 2.93", "Pt -0.88 1.52 0.02", "S 0.88 0.54 1.30", "S -0.88 -0.49 -1.24", "Pt -2.65 4.58 -0.01", "S -0.86 3.55 1.30", "S -2.63 2.54 -1.24", "Pt 0.88 -1.54 -0.01", "S 2.64 -2.55 1.24", "S 0.88 -3.59 -1.29", "Pt 2.64 1.52 0.02", "S 2.64 -0.49 -1.24", "Pt 0.88 4.58 0.02", "S 0.88 2.54 -1.23", "S -6.17 0.51 1.25", "Pt -6.17 -1.53 0.00", "S -4.40 -2.54 1.25", "Pt -4.41 1.53 0.00", "S -2.65 0.51 1.26", "S -4.40 -0.51 -1.25", "S -4.41 3.57 1.24", "Pt -0.88 -4.58 -0.03", "Pt -2.64 -1.53 0.00", "S -0.88 -2.55 1.24", "S -2.65 -3.56 -1.26"], "top_of_the_path": ["Au -2.76 0.02 1.62", "Pt -0.68 1.83 0.99", "S 1.00 0.28 1.34", "S -0.92 -0.86 -1.60", "Pt -2.67 4.63 0.08", "S -0.90 4.06 1.52", "S -2.45 2.44 -0.84", "Pt 0.81 -1.56 -0.17", "S 2.59 -2.55 1.13", "S 0.84 -3.61 -1.41", "Pt 2.61 1.47 0.03", "S 2.60 -0.49 -1.33", "Pt 0.85 4.62 0.04", "S 0.66 2.42 -0.94", "S -6.19 0.45 1.17", "Pt -6.19 -1.53 -0.14", "S -4.40 -2.56 1.06", "Pt -4.39 1.48 0.03", "S -1.85 1.60 2.99", "S -4.43 -0.46 -1.37", "S -4.42 3.54 1.31", "Pt -0.91 -4.64 -0.15", "Pt -2.69 -1.63 -0.33", "S -0.97 -2.58 1.04", "S -2.65 -3.78 -1.51"]}, "run_times": ["relaxation with r²SCAN+rVV10 in our DFT code (3 atoms): 8 s on 8 vCPUs (AMD EPYC).", "starting structures, relaxed by the learned potential PET-MAD-S 1.6 (48 atoms): 29 s on 4 vCPUs (AMD EPYC).", "r²SCAN+rVV10 relaxations in our DFT code, with searches for lower electronic states, 16 runs (48 to 49 atoms): 41 to 343 s each on 16 vCPUs (AMD EPYC, Intel Xeon).", "a search for resting places and paths, by the learned potential PET-MAD-S 1.6 (49 atoms): 1,647 s on 8 vCPUs (AMD EPYC).", "r²SCAN+rVV10 climbing elastic band in our DFT code, with a search for lower electronic states at its top, 3 runs (49 atoms): 1,135 to 1,503 s each on 16 vCPUs (AMD EPYC).", "single points in our DFT code, with searches for lower electronic states, by r²SCAN+rVV10, rev-vdW-DF2, RPBE, 4 runs (1 to 49 atoms): 49 to 748 s each on 16 vCPUs (AMD EPYC, Intel Xeon).", "HSE06+rVV10 single point in our DFT code, started from r²SCAN+rVV10's, with searches for lower electronic states, 3 runs (1 to 49 atoms): 19 to 75 s each on one H200.", "single points in our DFT code, with searches for lower electronic states, by r²SCAN+rVV10 (48 atoms): 277 s on 16 vCPUs (Intel Xeon).", "HSE06+rVV10 single point in our DFT code, started from r²SCAN+rVV10's, with searches for lower electronic states (48 atoms): 26 s on one H100.", "r²SCAN+rVV10 relaxation of the solid metal in our DFT code (1 atoms): 13 s on 8 vCPUs (AMD EPYC)."]}